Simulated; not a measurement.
{"formula": "Mg2ICl3", "space_group": "P-3m1", "property": "Bader charges", "method": {"name": "r²SCAN+rVV10, with Bader's analysis of the density", "program": "our DFT code", "known_error": "In our tests on over 100 crystals, our DFT code's and VASP's mean charges of an element differed by 0.01 e in the median, and by about 0.3 e at most, in perchlorates, where our DFT code's match a calculation with all the electrons."}, "notes": ["A Bader charge is not an oxidation state: in a salt it's usually smaller, and in an alloy it also counts how the atoms share the space.", "Our own script averages the atoms' charges, and gives any maximum of the density on a bond between two like atoms of a non-metal or metalloid to those atoms.", "The values leave out spin–orbit coupling.", "The remaining notes are on the crystal's structure and ground state.", "The gap of a halide in r²SCAN+rVV10 is typically 25 to 35% too narrow, by our tests.", "With spin–orbit coupling a gap in r²SCAN+rVV10 is usually too narrow, so it needn't be nearer the real one than the gap without."], "values": {"mean_charges_e": {"Mg": 1.73, "I": -0.78, "Cl": -0.89}, "mean_basin_volumes_Å3": {"Mg": 5.7, "I": 46.8, "Cl": 31.8}}, "structure": {"cell": {"a": 7.484, "c": 6.416}, "sites": [["Mg", "1a", 0, 0, 0], ["Mg", "3e", 0.5, 0, 0], ["I", "2d", "1/3", "2/3", 0.292], ["Cl", "6i", 0.1678, 0.8322, 0.7966]], "relaxed_in": "r²SCAN+rVV10", "starting_structure": "a calculated one from the Alexandria database"}, "ground_state": {"method": "r²SCAN+rVV10", "program": "our DFT code", "energy_above_hull_meV_per_atom": 25, "magnetic_order": "none"}, "run_times": {"this_property": ["Our DFT code, r²SCAN+rVV10 single point with Bader charges (12 atoms, 150 k-points): 27 s on 4 vCPUs (Intel Xeon)."]}}